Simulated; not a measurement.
{"formula": "C10H22N4O10", "space_group": "C2", "property": "electric field gradients and quadrupole couplings", "method": {"name": "r²SCAN+rVV10", "program": "dft", "known_error": "In our tests on 74 crystals, 83 quadrupole couplings of various elements lay typically 10% from the measured ones, and within 25% four times in five, though small ones can be far off."}, "notes": ["The gradients are for atoms at rest. Vzz is the tensor's principal value of largest size. A coupling is the size of eQVzz/h, for the isotope's tabulated quadrupole moment Q (Stone, IAEA, INDC(NDS)-0833, 2021). A site's number counts its element's sites in the structure's order.", "Our tests had no ²H, and no ¹⁴N in a molecule. Where water or a CH₃, NH₃ or NH₄ group turns, a measured coupling is an average, and can be far smaller.", "The remaining notes are on the crystal's structure and ground state.", "In a crystal of molecules, the gap in r²SCAN+rVV10 was typically 35 to 45% narrower than by G₀W₀ in our tests."], "caution": "Some of these results are doubtful; see the notes after them.", "values": {"sites": {"C1": {"Vzz_1e21_V_per_m2": 2.69, "asymmetry": 0.25}, "C2": {"Vzz_1e21_V_per_m2": 3.89, "asymmetry": 0.2}, "C3": {"Vzz_1e21_V_per_m2": 2.5, "asymmetry": 0.3}, "C4": {"Vzz_1e21_V_per_m2": 2.97, "asymmetry": 0.03}, "C5": {"Vzz_1e21_V_per_m2": 3.72, "asymmetry": 0.26}, "H1": {"Vzz_1e21_V_per_m2": 2.38, "asymmetry": 0.02, "isotope": "2H", "quadrupole_coupling_size_MHz": 0.165, "highest_NQR_line_MHz": 0.124}, "H2": {"Vzz_1e21_V_per_m2": 2.42, "asymmetry": 0.02, "isotope": "2H", "quadrupole_coupling_size_MHz": 0.167, "highest_NQR_line_MHz": 0.126}, "H3": {"Vzz_1e21_V_per_m2": 2.87, "asymmetry": 0.01, "isotope": "2H", "quadrupole_coupling_size_MHz": 0.199, "highest_NQR_line_MHz": 0.149}, "H4": {"Vzz_1e21_V_per_m2": 2.43, "asymmetry": 0.02, "isotope": "2H", "quadrupole_coupling_size_MHz": 0.168, "highest_NQR_line_MHz": 0.127}, "H5": {"Vzz_1e21_V_per_m2": 3.82, "asymmetry": 0.12, "isotope": "2H", "quadrupole_coupling_size_MHz": 0.264, "highest_NQR_line_MHz": 0.206}, "H6": {"Vzz_1e21_V_per_m2": 2.51, "asymmetry": 0.03, "isotope": "2H", "quadrupole_coupling_size_MHz": 0.173, "highest_NQR_line_MHz": 0.131}, "H7": {"Vzz_1e21_V_per_m2": 2.73, "asymmetry": 0.01, "isotope": "2H", "quadrupole_coupling_size_MHz": 0.188, "highest_NQR_line_MHz": 0.142}, "H8": {"Vzz_1e21_V_per_m2": 2.65, "asymmetry": 0.03, "isotope": "2H", "quadrupole_coupling_size_MHz": 0.183, "highest_NQR_line_MHz": 0.139}, "H9": {"Vzz_1e21_V_per_m2": 3.4, "asymmetry": 0.11, "isotope": "2H", "quadrupole_coupling_size_MHz": 0.235, "highest_NQR_line_MHz": 0.183}, "H10": {"Vzz_1e21_V_per_m2": 2.86, "asymmetry": 0.05, "isotope": "2H", "quadrupole_coupling_size_MHz": 0.197, "highest_NQR_line_MHz": 0.151}, "H11": {"Vzz_1e21_V_per_m2": 2.92, "asymmetry": 0.05, "isotope": "2H", "quadrupole_coupling_size_MHz": 0.202, "highest_NQR_line_MHz": 0.154}, "O1": {"Vzz_1e21_V_per_m2": -11.5, "asymmetry": 0.67, "isotope": "17O", "quadrupole_coupling_size_MHz": 7.1, "highest_NQR_line_MHz": 1.98}, "O2": {"Vzz_1e21_V_per_m2": -12.4, "asymmetry": 0.57, "isotope": "17O", "quadrupole_coupling_size_MHz": 7.67, "highest_NQR_line_MHz": 2.18}, "O3": {"Vzz_1e21_V_per_m2": -13.6, "asymmetry": 0.77, "isotope": "17O", "quadrupole_coupling_size_MHz": 8.39, "highest_NQR_line_MHz": 2.3}, "O4": {"Vzz_1e21_V_per_m2": -12.6, "asymmetry": 0.53, "isotope": "17O", "quadrupole_coupling_size_MHz": 7.82, "highest_NQR_line_MHz": 2.24}, "O5": {"Vzz_1e21_V_per_m2": -13.8, "asymmetry": 0.54, "isotope": "17O", "quadrupole_coupling_size_MHz": 8.52, "highest_NQR_line_MHz": 2.43}, "N1": {"Vzz_1e21_V_per_m2": 0.53, "asymmetry": 0.2, "Vzz_axis": "towards a neighbouring H", "isotope": "14N", "quadrupole_coupling_size_MHz": 0.263, "highest_NQR_line_MHz": 0.21}, "N2": {"Vzz_1e21_V_per_m2": -0.42, "asymmetry": 0.86, "Vzz_axis": "towards a neighbouring H", "isotope": "14N", "quadrupole_coupling_size_MHz": 0.207, "highest_NQR_line_MHz": 0.2}}}, "structure": {"cell": {"a": 11.49, "b": 6.607, "c": 10.464, "beta": 101.44}, "sites": [["C", "4c", 0.008, 0.0008, 0.136], ["C", "4c", 0.0268, 0.0039, 0.2834], ["C", "4c", 0.1035, 1, 0.9481], ["C", "4c", 0.1095, 1.0006, 0.0824], ["C", "4c", 0.2171, 0.9916, 0.8978], ["H", "4c", 0.0174, 0.3788, 0.2351], ["H", "4c", 0.0287, 0.6345, 0.2376], ["H", "4c", 0.0689, 0.5177, 0.8828], ["H", "4c", 0.0785, 0.5018, 0.1213], ["H", "4c", 0.0746, 0.7046, 0.5969], ["H", "4c", 0.1202, 0.1909, 0.4942], ["H", "4c", 0.1795, 0.3777, 0.5957], ["H", "4c", 0.197, 0.1357, 0.6467], ["H", "4c", 0.1922, 0.7418, 0.6854], ["H", "4c", 0.1968, 0.9992, 0.1452], ["H", "4c", 0.2323, 0.7226, 0.4701], ["O", "4c", 0.0252, 0.1741, 0.3374], ["O", "4c", 0.0528, 0.8399, 0.3436], ["O", "4c", 0.1546, 0.6489, 0.6161], ["O", "4c", 0.1868, 0.5126, 0.0225], ["O", "4c", 0.2097, 0.9624, 0.7767], ["N", "4c", 0.0132, 0.5081, 0.1774], ["N", "4c", 0.1916, 0.231, 0.5673]], "relaxed_in": "r²SCAN+rVV10", "starting_structure": "a measured one from the Crystallography Open Database"}, "ground_state": {"method": "r²SCAN+rVV10", "program": "dft", "energy_above_hull_meV_per_atom": 71, "magnetic_order": "none"}, "notes_on_the_results": {"notes": ["By Löwdin's projections, N1's p orbital along the axis of Vzz holds 1.41 electrons, and the two across it 1.43 each on average; N2's p orbital along the axis of Vzz holds 1.42 electrons, and the two across it 1.41 each on average. These counts move charge from anions to cations, so they compare only between sites with like neighbours, and to about 0.03 electron. In our tests an imbalance of under 0.2 electron followed the gradient poorly.", "Where the asymmetry is near 1, Vzz's sign and axis say little."]}, "run_times": {"this_property": ["r²SCAN+rVV10 single point with electric field gradients (46 atoms, 108 k-points): 25 s on 16 vCPUs (AMD EPYC).", "r²SCAN+rVV10 single point (46 atoms, 108 k-points): 37 s on 16 vCPUs (AMD EPYC).", "Together these used 17 vCPU-minutes."]}}